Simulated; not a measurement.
{"formula": "ScIr3B4", "space_group": "P6_3/m", "property": "vacancy", "of": {"defect": "B vacancy", "site": ["B", "2b", 0, 0, 0], "charge": 0}, "method": {"name": "r²SCAN supercell, relaxed in a fixed cell", "program": "dft", "known_error": "In 25 pure metals the vacancy's energy was 0.3 eV from the measured one on average and up to 1.1 eV off; no alloy or metallic compound was checked, and of magnetic compounds only two oxides, whose O vacancies were 0.3 and 0.9 eV too high."}, "notes": ["It is in a supercell of 96 atoms that repeats every 10.3 Å.", "In the compound the chemical potential of B is at most its element's, and wherever it is lower, the vacancy costs less by as much.", "An element's sites are numbered in the order in which the structure lists them.", "The values leave out spin–orbit coupling."], "structure": {"cell": {"a": 7.58, "c": 3.457}, "sites": [["Sc", "2c", "1/3", "2/3", 0.25], ["Ir", "6h", 0.3295, 0.0766, 0.25], ["B", "2b", 0, 0, 0], ["B", "6h", 0.4516, 0.4014, 0.25]], "relaxed_in": "r²SCAN", "starting_structure": "a measured one from the Crystallography Open Database"}, "values": {"formation_energy_with_its_atom_put_in_its_element_eV": 0.91, "the_same_with_no_atom_moved_eV": 1.08, "element_as": "α-rhombohedral B (space group R-3m)", "change_of_net_moment_muB": 0.0}, "ground_state": {"method": "r²SCAN", "program": "dft", "energy_above_hull_meV_per_atom": 0, "magnetic_order": "none"}, "notes_on_the_results": {"notes": ["Of the sites that DFT relaxed, the cheapest is B1.", "Relaxing moves the nearest atoms: 2 B by 0.05 Å outwards.", "A learned potential (PET-OMat) gave DFT its first guesses, and found no other low minimum by pushing the atoms around this vacancy. Also relaxed: B2, 0.57 eV higher (its largest move is Sc's 0.15 Å). That comparison is only on the relaxation's coarser k-points."]}, "run_times": {"this_property": ["The learned potential PET-OMat, relaxations of a supercell with a vacancy (95 atoms, 2 defect positions): 51 s on 16 vCPUs (AMD EPYC).", "r²SCAN relaxation in a fixed cell, 3 runs (3×3×3 k-mesh, 5 steps): from 37 s to 2.5 min (both of those: 95 atoms) on 16 vCPUs (AMD EPYC), summing to 3.8 min.", "r²SCAN single point, 8 runs: from 14 s (16 atoms, 972 k-points) to 3.3 min (95 atoms, 3×3×3 k-mesh, spin-polarised) on 16 vCPUs (AMD EPYC), summing to 11 min.", "r²SCAN single point (16 atoms, 162 k-points): 10 s on 4 vCPUs (AMD EPYC).", "Together these used 4.3 vCPU-hours.", "Its runs, timed or not, include those on the perfect crystal, but not any shared ones behind its element's energy."]}}